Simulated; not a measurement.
{"formula": "IrPd2Zn3Ga3", "space_group": "P-62m", "property": "Mössbauer parameters", "of": {"nucleus": "193Ir"}, "method": {"name": "r²SCAN", "program": "dft", "known_error": "These runs use's own PAW data, which differ from the ground state's."}, "notes": ["Spin–orbit coupling is left out, which can move the gradients at and beside Ir. In our tests it moved some heavy elements' by next to nothing, and Bi's in Bi₂Se₃ by over half."], "structure": {"cell": {"a": 7.127, "c": 3.03}, "sites": [["Ir", "1a", 0, 0, 0], ["Pd", "2d", "1/3", "2/3", 0.5], ["Zn", "3f", 0.3826, 0, 0], ["Ga", "3g", 0.7136, 0, 0.5]], "relaxed_in": "r²SCAN", "starting_structure": "a calculated one from the Alexandria database"}, "values": {"sites": {"Ir": {"isomer_shift_mm_per_s": -0.12, "quadrupole_splitting_mm_per_s": 1.55, "Vzz_1e21_V_per_m2": 10.1, "asymmetry": 0, "Vzz_axis": "along c"}}}, "ground_state": {"method": "r²SCAN", "program": "dft", "energy_above_hull_meV_per_atom": 96, "magnetic_order": "none"}, "notes_on_the_results": {"notes": ["The parameters are for atoms at rest. Velocities are for the γ ray of 73 keV. The splitting has the sign of eQVzz, for the ground level's tabulated quadrupole moment Q of +751 mb (Stone, IAEA, INDC(NDS)-0833, 2021).", "By Löwdin's projections in the DFT code, Ir's d orbitals hold 8.19 electrons, and dxy + dx²−y² − (dxz + dyz)/2 − dz² is +0.16, with z along the axis of Vzz. These counts move charge from anions to cations, so they compare only between sites with like neighbours, and to about 0.03 electron. A positive imbalance makes Vzz more positive, but uneven p orbitals, which aren't counted, often outweigh it.", "The isomer shift is against Ir metal, from the density at the nucleus by a straight line that is fitted to the measured shifts of 7 sites. So few sites make the known error itself unsure, and five of them are complex ions, which we calculated in salts of our own choice."]}, "run_times": {"this_property": ["r²SCAN single point with electric field gradients (9 atoms, 3,888 k-points): 66 s on 4 vCPUs (Intel Xeon).", "r²SCAN single point with electric field gradients on a coarser k-mesh as a check (9 atoms, 1,701 k-points): 68 s on 4 vCPUs (Intel Xeon).", "r²SCAN single point (9 atoms, 784 k-points): 34 s on 4 vCPUs (AMD EPYC).", "Together these used 11 vCPU-minutes."]}}